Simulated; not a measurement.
{"material": "amorphous SiO₂/largely crystalline HfO₂ with an oxide layer of 50% Ba and 50% Po", "family": "dipole layers between amorphous silica and largely crystalline hafnia", "design": {"dopant": "Ba", "codopant": "Po", "share": 50}, "added_cations_1e14_per_cm2": {"Ba": 3.63, "Po": 3.63}, "method": "Learned potentials made this structure. NEP89 quenched the two films, and PET-MAD relaxed them, and then, with every mass set to 25 u, melted the middle of the stack at 5000 K, held it at 3200 K for 4.5 ps, cooled it to 1400 K in 9 ps and then to 100 K, and relaxed it. r²SCAN at 500 eV (PAW, Γ point, dipole correction) then relaxed it for up to 12 steps, towards 0.12 eV/Å. Atoms tagged 0 stayed where the potentials put them, and those tagged 2 moved as one body. The undoped stacks' and crystalline oxides' values were calculated beforehand in the DFT code, with the same PAW files. A threshold shift is the vacuum step of a blank, which is the same stack with a layer of HfO₂, less this stack's.", "check_against_measurements": "This method missed its check: for six elements, differences between mean shifts were 0.32 V off, where 0.25 was allowed and predicting no change gives 0.44. That supports a large change's direction, and not its size. The other quantities are unchecked. No measured shift was compared for Ba. No measured shift was compared for Po.", "limits": "There is no silicon channel, gate metal or fixed charge, and the layer was put at the interface by hand. The potentials have no explicit long-range electrostatics. PET-MAD's energies favour large dipoles more than r²SCAN's do, so it probably exaggerates differences between layers. The slab's free faces can set its gap. The melt's height is fixed by an assumed volume for each oxide, which the added thickness mostly repeats.", "note": "This is one small glass. Its step scatters from glass to glass by 0.6 to 1.2 V, depending on the layer, so only the mean of many is a prediction. A state's shares are as the DFT code divides it among the atoms, and another division would give other shares.", "zero_of_the_shifts": "The blank only adds HfO₂ to HfO₂, which should shift nothing, yet its vacuum step lies 0.26 ± 0.05 V from that of the stack with no layer, for an unknown cause. So the zero of these shifts is unsure by about that much, and those from the blank were mostly more negative than the measured ones.", "threshold_shift_of_all_cells_V": {"mean": -1.152, "standard_error": 0.073, "cells": 127, "mean_from_the_stack_with_no_layer": -0.888}, "r2SCAN": {"vacuum_step_hafnia_less_silica_eV": -0.975, "slab_gap_eV": 2.575, "highest_filled_state_shares": {"O": 0.95, "Si": 0.0, "Hf": 0.05, "Po": 0.0, "Ba": 0.0}, "lowest_empty_state_shares": {"O": 0.46, "Si": 0.02, "Hf": 0.01, "Po": 0.5, "Ba": 0.01}, "threshold_shift_V": -0.65, "largest_force_left_eV_per_angstrom": 0.055, "dopants": {"Ba": {"effective_coordination_number": 5.59, "oxygen_bond_angstrom": 2.728, "share_of_its_oxygens_on_Si": 0.48, "share_of_its_oxygens_on_Hf": 0.57}, "Po": {"effective_coordination_number": 3.61, "oxygen_bond_angstrom": 2.083, "share_of_its_oxygens_on_Si": 0.62, "share_of_its_oxygens_on_Hf": 0.31}}, "Si_O_Si_bridges": 37, "oxygens_on_one_Si": 22, "O_O_bonds": 0}, "structure_from_the_learned_potentials": {"cell_angstrom": [10.5, 10.5, 30.0], "elements": "O Si O O O O O O O O O O O Si Si Si O O Si Si O O O O Si Si O Si Si O Si O Si O O O O Si O Si Si O O O Si O O O O O Si O O O O O O O Si O Si O Si O O Si Si Si Si O O O O Hf O O O Hf O O O Hf O O Hf O O Hf Hf O O Hf O O O O Hf O O O O Hf Hf O Hf O Hf Hf O Hf O O O Hf O O Hf O O Hf O O O Hf Hf O Hf O O O O Hf Hf O O Hf O O O O O Hf O O O O O O O O O O Po O Ba Ba Po O Po O Ba Ba O Po", "tags": "10011000111011110011001000001110011011000111110101101001111000011100110012112122211122112221111112212122222121121222112122112111221221122111222111111111111111111111", "positions_angstrom": [[8.371, 3.261, 11.775], [8.002, 7.991, 6.204], [7.133, 3.147, 7.575], [7.909, 6.505, 9.605], [10.131, 7.368, 13.027], [8.863, 3.274, 5.667], [6.727, 7.056, 5.817], [1.797, 2.548, 8.654], [7.546, 7.61, 12.336], [0.397, 2.633, 15.561], [3.576, 7.987, 9.873], [3.029, 1.208, 6.74], [7.735, 10.224, 12.181], [8.596, 0.608, 13.273], [7.295, 2.438, 15.433], [1.699, 1.716, 15.291], [7.755, 9.486, 5.542], [6.931, 1.698, 5.318], [3.839, 6.815, 19.121], [3.916, 9.85, 12.638], [6.109, 5.636, 7.95], [7.339, 0.576, 7.679], [6.994, 1.76, 10.029], [2.779, 5.827, 8.556], [5.842, 5.8, 6.363], [6.678, 1.872, 8.446], [9.803, 2.257, 8.123], [6.895, 0.259, 6.12], [4.597, 9.239, 9.818], [6.983, 1.205, 16.414], [8.628, 7.015, 13.463], [10.271, 7.116, 8.335], [10.006, 3.238, 6.804], [0.129, 3.87, 12.897], [8.378, 3.512, 16.018], [5.298, 10.439, 6.122], [6.178, 8.932, 10.28], [6.981, 3.037, 11.034], [10.113, 4.796, 7.25], [2.876, 5.554, 6.956], [8.895, 7.682, 8.994], [5.762, 3.068, 12.122], [8.225, 5.436, 13.791], [5.108, 6.053, 10.233], [7.507, 8.877, 11.283], [0.189, 2.823, 10.52], [8.03, 8.326, 7.789], [6.824, 4.244, 10.021], [1.516, 6.285, 6.371], [5.129, 5.914, 18.641], [9.931, 2.817, 11.907], [4.183, 9.732, 8.288], [9.157, 10.265, 14.499], [0.881, 2.665, 6.155], [4.234, 6.1, 6.232], [8.861, 8.705, 10.276], [2.555, 3.602, 18.848], [4.071, 10.224, 11.009], [3.489, 6.349, 9.981], [3.01, 3.944, 6.763], [10.464, 6.344, 6.911], [6.355, 4.455, 5.548], [4.367, 0.51, 7.326], [2.494, 9.201, 12.876], [0.577, 0.328, 9.571], [6.506, 5.694, 9.478], [2.219, 2.569, 7.074], [7.271, 3.165, 5.962], [0.443, 1.847, 9.238], [3.759, 8.077, 18.096], [9.401, 7.14, 5.905], [5.075, 1.674, 8.228], [2.125, 1.054, 18.516], [9.179, 10.065, 24.254], [6.014, 3.472, 15.121], [9.505, 6.59, 18.721], [5.679, 8.601, 22.86], [9.107, 0.944, 20.486], [2.179, 0.824, 22.674], [2.18, 3.349, 22.862], [7.43, 0.858, 24.63], [5.6, 1.555, 20.489], [5.379, 2.553, 18.836], [7.605, 4.818, 19.871], [7.428, 7.483, 23.15], [3.928, 6.109, 24.621], [6.598, 8.8, 17.635], [3.659, 2.225, 17.918], [2.18, 10.066, 24.255], [3.93, 8.917, 24.682], [9.177, 0.818, 22.671], [5.216, 9.243, 19.074], [4.356, 0.092, 17.781], [0.145, 7.406, 20.999], [7.738, 1.814, 13.98], [9.261, 9.644, 19.719], [5.98, 5.749, 20.56], [3.93, 0.859, 24.625], [2.18, 8.599, 22.863], [1.8, 9.353, 19.588], [5.68, 6.075, 22.669], [2.382, 4.514, 20.601], [3.929, 2.234, 23.155], [9.179, 3.344, 22.865], [5.68, 4.818, 24.251], [7.426, 3.668, 24.68], [3.928, 7.485, 23.152], [2.296, 0.563, 20.517], [7.428, 8.917, 24.677], [2.507, 9.673, 17.389], [8.403, 7.702, 14.975], [0.431, 3.666, 24.68], [7.48, 2.071, 21.097], [5.68, 10.067, 24.254], [9.181, 8.596, 22.862], [0.427, 6.107, 24.63], [7.839, 0.025, 17.783], [4.272, 10.396, 20.467], [9.183, 6.068, 22.669], [0.09, 8.265, 19.17], [2.174, 6.073, 22.671], [3.93, 3.668, 24.68], [3.507, 8.856, 15.609], [9.832, 4.184, 14.692], [0.429, 7.479, 23.156], [3.012, 2.312, 16.052], [9.246, 5.84, 20.577], [3.814, 4.146, 13.649], [0.43, 8.915, 24.682], [7.429, 6.11, 24.622], [1.07, 8.277, 17.295], [2.179, 4.817, 24.253], [7.428, 2.231, 23.156], [2.609, 5.998, 11.238], [4.633, 7.574, 20.404], [0.43, 2.231, 23.154], [5.679, 3.351, 22.86], [7.453, 7.112, 21.08], [6.731, 0.082, 19.557], [2.409, 6.219, 19.483], [5.682, 0.825, 22.673], [9.18, 4.816, 24.254], [0.427, 0.856, 24.626], [0.25, 5.582, 15.494], [9.288, 9.358, 17.079], [5.337, 6.497, 15.046], [0.294, 4.534, 20.568], [9.832, 1.284, 12.474], [0.474, 1.6, 20.91], [5.093, 8.818, 13.146], [3.642, 2.204, 21.043], [4.361, 0.806, 13.31], [5.833, 4.852, 13.63], [1.94, 1.83, 13.669], [1.041, 8.866, 10.87], [0.04, 3.499, 18.076], [5.42, 8.579, 15.201], [4.267, 4.819, 21.006], [3.471, 2.464, 12.498], [8.929, 1.554, 18.611], [2.115, 6.496, 13.682], [7.409, 6.056, 17.223], [1.446, 0.183, 15.859], [10.246, 8.78, 15.424]]}, "structure_after_r2SCAN": {"cell_angstrom": [10.5, 10.5, 30.0], "elements": "O Si O O O O O O O O O O O Si Si Si O O Si Si O O O O Si Si O Si Si O Si O Si O O O O Si O Si Si O O O Si O O O O O Si O O O O O O O Si O Si O Si O O Si Si Si Si O O O O Hf O O O Hf O O O Hf O O Hf O O Hf Hf O O Hf O O O O Hf O O O O Hf Hf O Hf O Hf Hf O Hf O O O Hf O O Hf O O Hf O O O Hf Hf O Hf O O O O Hf Hf O O Hf O O O O O Hf O O O O O O O O O O Po O Ba Ba Po O Po O Ba Ba O Po", "tags": "10011000111011110011001000001110011011000111110101101001111000011100110012112122211122112221111112212122222121121222112122112111221221122111222111111111111111111111", "positions_angstrom": [[8.404, 3.176, 11.72], [8.002, 7.991, 6.204], [7.133, 3.147, 7.575], [7.919, 6.499, 9.592], [10.026, 7.352, 12.952], [8.863, 3.274, 5.667], [6.727, 7.056, 5.817], [1.797, 2.548, 8.654], [7.446, 7.559, 12.248], [0.324, 2.628, 15.453], [3.574, 7.967, 9.874], [3.029, 1.208, 6.74], [7.669, 10.191, 12.171], [8.514, 0.558, 13.284], [7.212, 2.406, 15.379], [1.582, 1.653, 15.157], [7.755, 9.486, 5.542], [6.931, 1.698, 5.318], [3.646, 6.711, 19.002], [3.856, 9.862, 12.592], [6.109, 5.636, 7.95], [7.339, 0.576, 7.679], [6.975, 1.747, 10.021], [2.779, 5.827, 8.556], [5.842, 5.8, 6.363], [6.678, 1.872, 8.446], [9.803, 2.257, 8.123], [6.895, 0.259, 6.12], [4.572, 9.236, 9.806], [6.885, 1.147, 16.317], [8.526, 6.943, 13.354], [10.271, 7.116, 8.335], [10.006, 3.238, 6.804], [0.11, 3.815, 12.856], [8.296, 3.486, 15.948], [5.298, 10.439, 6.122], [6.147, 8.935, 10.245], [6.989, 3.024, 11.017], [10.113, 4.796, 7.25], [2.876, 5.554, 6.956], [8.895, 7.682, 8.994], [5.756, 3.083, 12.081], [8.13, 5.349, 13.616], [5.118, 6.027, 10.236], [7.46, 8.863, 11.25], [0.27, 2.631, 10.566], [8.03, 8.326, 7.789], [6.871, 4.245, 10.016], [1.516, 6.285, 6.371], [4.961, 5.852, 18.497], [9.942, 2.703, 11.909], [4.183, 9.732, 8.288], [8.974, 10.21, 14.549], [0.881, 2.665, 6.155], [4.234, 6.1, 6.232], [8.832, 8.715, 10.265], [2.395, 3.508, 18.676], [4.027, 10.245, 10.964], [3.499, 6.329, 9.984], [3.01, 3.944, 6.763], [10.464, 6.344, 6.911], [6.355, 4.455, 5.548], [4.367, 0.51, 7.326], [2.42, 9.234, 12.808], [0.596, 0.233, 9.404], [6.516, 5.686, 9.475], [2.219, 2.569, 7.074], [7.271, 3.165, 5.962], [0.459, 1.776, 9.193], [3.542, 7.981, 17.992], [9.401, 7.14, 5.905], [5.075, 1.674, 8.228], [1.975, 0.975, 18.363], [9.004, 9.949, 24.089], [5.935, 3.444, 15.065], [9.355, 6.445, 18.544], [5.504, 8.486, 22.695], [8.929, 0.819, 20.358], [2.004, 0.709, 22.509], [2.005, 3.234, 22.697], [7.255, 0.743, 24.464], [5.42, 1.454, 20.336], [5.217, 2.434, 18.679], [7.444, 4.707, 19.703], [7.254, 7.367, 22.985], [3.753, 5.994, 24.456], [6.384, 8.689, 17.447], [3.5, 2.137, 17.757], [2.005, 9.951, 24.09], [3.756, 8.801, 24.516], [9.002, 0.703, 22.506], [5.018, 9.133, 18.934], [4.174, -0.033, 17.591], [-0.056, 7.322, 20.809], [7.677, 1.82, 13.919], [9.014, 9.521, 19.582], [5.816, 5.64, 20.409], [3.755, 0.743, 24.46], [2.005, 8.484, 22.698], [1.553, 9.283, 19.39], [5.505, 5.96, 22.504], [2.233, 4.364, 20.469], [3.754, 2.118, 22.989], [9.004, 3.229, 22.7], [5.505, 4.703, 24.085], [7.251, 3.553, 24.515], [3.753, 7.37, 22.987], [2.103, 0.462, 20.361], [7.253, 8.801, 24.512], [2.314, 9.584, 17.251], [8.247, 7.584, 14.869], [0.256, 3.55, 24.515], [7.304, 1.953, 20.924], [5.505, 9.952, 24.089], [9.006, 8.48, 22.697], [0.252, 5.991, 24.465], [7.691, -0.104, 17.677], [4.073, 10.3, 20.286], [9.008, 5.953, 22.504], [-0.134, 8.159, 18.98], [1.999, 5.958, 22.506], [3.755, 3.553, 24.515], [3.33, 8.668, 15.489], [9.738, 4.175, 14.603], [0.254, 7.364, 22.99], [2.925, 2.231, 15.87], [9.085, 5.729, 20.426], [3.726, 4.082, 13.577], [0.255, 8.8, 24.516], [7.254, 5.994, 24.456], [0.906, 8.149, 17.095], [2.004, 4.702, 24.088], [7.253, 2.116, 22.99], [2.637, 5.962, 11.249], [4.434, 7.466, 20.288], [0.255, 2.115, 22.989], [5.504, 3.235, 22.694], [7.282, 7.006, 20.901], [6.528, -0.028, 19.383], [2.235, 6.083, 19.366], [5.507, 0.709, 22.508], [9.005, 4.701, 24.089], [0.252, 0.741, 24.46], [0.099, 5.643, 15.335], [9.116, 9.127, 17.046], [5.221, 6.45, 14.938], [0.132, 4.424, 20.438], [9.795, 1.19, 12.517], [0.291, 1.494, 20.738], [5.017, 8.842, 13.119], [3.437, 2.109, 20.859], [4.282, 0.84, 13.25], [5.725, 4.783, 13.57], [1.82, 1.763, 13.521], [1.018, 8.811, 10.816], [-0.14, 3.377, 18.0], [5.255, 8.516, 15.176], [4.115, 4.691, 20.849], [3.348, 2.435, 12.428], [8.781, 1.413, 18.465], [2.088, 6.505, 13.698], [7.246, 5.945, 17.125], [1.31, 0.126, 15.712], [10.06, 8.632, 15.349]]}, "run_times": ["melt and quench of 2 cells with the learned potential PET-MAD, 64 runs (164 atoms): 2,503 to 6,316 s each on 4 vCPUs (AMD EPYC, Intel Xeon).", "r²SCAN relaxation, 127 runs (164 atoms): 469 to 2,619 s each on 16 vCPUs (AMD EPYC, Intel Xeon).", "HSE06 single point, 4 runs (164 atoms): 750 to 1,124 s each on 16 vCPUs (AMD EPYC, Intel Xeon)."]}